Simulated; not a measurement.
{"formula": "Sc2Au8Zn", "space_group": "Immm", "property": "electric field gradients and quadrupole couplings", "method": {"name": "r²SCAN", "program": "dft", "known_error": "These runs use's own PAW data, which differ from the ground state's."}, "notes": ["The gradients are for atoms at rest. Vzz is the tensor's principal value of largest size. A coupling is the size of eQVzz/h, for the isotope's tabulated quadrupole moment Q (Stone, IAEA, INDC(NDS)-0833, 2021). A site's number counts its element's sites in the structure's order.", "Spin–orbit coupling is left out, which can move the gradients at and beside Au. In our tests it moved some heavy elements' by next to nothing, and Bi's in Bi₂Se₃ by over half."], "caution": "Some of these results are doubtful; see the notes after them.", "values": {"sites": {"Sc": {"Vzz_1e21_V_per_m2": -1.86, "asymmetry": 0.49, "isotope": "45Sc", "quadrupole_coupling_size_MHz": 9.88, "highest_NQR_line_MHz": 2.06}, "Au1": {"Vzz_1e21_V_per_m2": 5.71, "asymmetry": 0.82, "Vzz_axis": "along b (towards a neighbouring Au)", "isotope": "197Au", "quadrupole_coupling_size_MHz": 75.5, "highest_NQR_line_MHz": 41.8}, "Au2": {"Vzz_1e21_V_per_m2": 10.5, "asymmetry": 0.3, "Vzz_axis": "along a", "isotope": "197Au", "quadrupole_coupling_size_MHz": 139, "highest_NQR_line_MHz": 70.8}, "Au3": {"Vzz_1e21_V_per_m2": 16.0, "asymmetry": 0.44, "Vzz_axis": "at 85° to its shortest bond (to Zn)", "isotope": "197Au", "quadrupole_coupling_size_MHz": 211, "highest_NQR_line_MHz": 109}, "Zn": {"Vzz_1e21_V_per_m2": 5.99, "asymmetry": 0.26, "isotope": "67Zn", "quadrupole_coupling_size_MHz": 17.7, "highest_NQR_line_MHz": 5.23}}}, "structure": {"cell": {"a": 4.717, "b": 6.417, "c": 13.092}, "sites": [["Sc", "4i", 0, 0, 0.1972], ["Au", "4g", 0, 0.2261, 0], ["Au", "4j", 0.5, 0, 0.3254], ["Au", "8l", 0, 0.2806, 0.3669], ["Zn", "2c", 0.5, 0.5, 0]], "relaxed_in": "r²SCAN", "starting_structure": "a calculated one from the Alexandria database"}, "ground_state": {"method": "r²SCAN", "program": "dft", "energy_above_hull_meV_per_atom": 55, "magnetic_order": "none"}, "notes_on_the_results": {"notes": ["By Löwdin's projections in the DFT code, Au1's d orbitals hold 9.73 electrons, and dxy + dx²−y² − (dxz + dyz)/2 − dz² is −0.03, with z along the axis of Vzz; Au2's d orbitals hold 9.70 electrons, and dxy + dx²−y² − (dxz + dyz)/2 − dz² is +0.01, with z along the axis of Vzz; Au3's d orbitals hold 9.69 electrons, and dxy + dx²−y² − (dxz + dyz)/2 − dz² is −0.02, with z along the axis of Vzz. These counts move charge from anions to cations, so they compare only between sites with like neighbours, and to about 0.03 electron. A positive imbalance makes Vzz more positive, but uneven p orbitals, which aren't counted, often outweigh it.", "The gradient at Au1, Au2 and Au3 is less sure than the known error says. Those of linear gold(I) were 11 to 38% too small, and those of square-planar gold(III) up to 1.9 mm/s off, most of all where the measured one is near zero.", "At Sc and Zn, a coarser mesh of k-points may change the gradient by up to a quarter, or by 0.04 × 10²¹ V/m² where it is small.", "Where the asymmetry is near 1, Vzz's sign and axis say little."]}, "run_times": {"this_property": ["r²SCAN single point with electric field gradients (11 atoms, 1,024 k-points): 2.0 min on 4 vCPUs (Intel Xeon).", "r²SCAN single point with electric field gradients on a coarser k-mesh as a check (11 atoms, 480 k-points): 22 s on 4 vCPUs (Intel Xeon).", "r²SCAN single point (11 atoms, 480 k-points): 71 s on 4 vCPUs (Intel Xeon).", "Together these used 14 vCPU-minutes."]}}